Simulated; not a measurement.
{"formula": "Mg2CdZnS4", "space_group": "I-42m", "property": "Seebeck coefficient against doping and temperature", "of": {"carriers": "holes"}, "method": {"name": "Boltzmann equation at a constant relaxation time, on HSE06's bands with spin–orbit coupling, as our own script fitted them to its levels and r²SCAN's", "program": "The DFT code and BoltzTraP2 26.3.1"}, "notes": ["BoltzTraP2 interpolated the bands from 137 k-points that symmetry leaves distinct, and misses further points near the edges by about 1 meV.", "Each mass is that of one parabolic band with as many holes and the same conductivity or Seebeck coefficient.", "The values without an axis are for grains of all orientations side by side.", "While one sign of carrier conducts, the coefficient depends on how the relaxation time changes with energy, and not on its length. The second set of values has scattering in proportion to the density of states, which in doped crystals missed measurements by more, nearly always falling short, and sometimes had the wrong sign.", "Doping only moves the Fermi level in the static crystal's bands, which is crude at 10²¹ per cm³. Phonon drag and polarons are left out, and whether the crystal can be so doped or so heated isn't calculated.", "The remaining notes are on the crystal's structure and ground state.", "The gap in r²SCAN is typically 20 to 30% too narrow, by our tests."], "caution": "Some of these results are doubtful; see the notes after them.", "values": {"net_doping_per_cm3": [1e+18, 1e+19, 1e+20, 1e+21], "seebeck_coefficient_microvolt_per_K": {"300 K": [619, 422, 238, 95], "600 K": [731, 533, 338, 158], "900 K": [783, 585, 388, 197]}, "seebeck_coefficient_with_scattering_by_density_of_states_microvolt_per_K": {"300 K": [510, 317, 154, 61], "600 K": [648, 450, 261, 108], "900 K": [714, 516, 320, 143]}, "seebeck_coefficient_by_axis_microvolt_per_K": {"a": {"300 K": [616, 420, 236, 95], "600 K": [730, 532, 337, 159], "900 K": [784, 586, 388, 199]}, "c": {"300 K": [625, 428, 243, 96], "600 K": [733, 535, 339, 157], "900 K": [782, 583, 386, 194]}}, "conductivity_over_relaxation_time_1e18_per_ohm_m_s": {"300 K": [0.022, 0.22, 2.2, 23], "600 K": [0.022, 0.22, 2.2, 22], "900 K": [0.021, 0.21, 2.1, 21]}, "conductivity_over_relaxation_time_by_axis_1e18_per_ohm_m_s": {"a": {"300 K": [0.024, 0.24, 2.3, 23], "600 K": [0.023, 0.23, 2.3, 23], "900 K": [0.022, 0.22, 2.2, 22]}, "c": {"300 K": [0.02, 0.2, 2.0, 21], "600 K": [0.02, 0.2, 2.0, 20], "900 K": [0.019, 0.19, 1.9, 19]}}, "fermi_level_below_the_valence_band_top_eV": {"300 K": [-0.11, -0.04, 0.02, 0.14], "600 K": [-0.28, -0.17, -0.04, 0.12], "900 K": [-0.49, -0.31, -0.13, 0.08]}, "conductivity_mass_in_electron_masses": {"300 K": [1.3, 1.3, 1.3, 1.2], "600 K": [1.3, 1.3, 1.3, 1.3], "900 K": [1.3, 1.3, 1.3, 1.4]}, "seebeck_mass_in_electron_masses": {"300 K": [2.6, 2.7, 2.8, 3.4], "600 K": [3.1, 3.2, 3.2, 3.3], "900 K": [3.1, 3.1, 3.2, 3.1]}, "highest_power_factor_over_relaxation_time_1e10_W_per_m_K2_s": {"300 K": 21, "600 K": 55, "900 K": 81}, "doping_at_that_power_factor_per_cm3": {"300 K": 9e+20, "600 K": 1e+21, "900 K": 1e+21}, "seebeck_coefficient_at_that_power_factor_microvolt_per_K": {"300 K": 103, "600 K": 158, "900 K": 197}, "gap_of_these_bands_eV": 3.43}, "structure": {"cell": {"a": 5.669, "c": 11.184}, "sites": [["Mg", "4d", 0, 0.5, 0.25], ["Cd", "2a", 0, 0, 0], ["Zn", "2b", 0, 0, 0.5], ["S", "8i", 0.2348, 0.2348, 0.3748]], "relaxed_in": "r²SCAN", "starting_structure": "a calculated one from the Alexandria database"}, "ground_state": {"method": "r²SCAN", "program": "dft", "energy_above_hull_meV_per_atom": 22, "magnetic_order": "none"}, "notes_on_the_results": {"notes": ["The bands are r²SCAN's, corrected by a fit to HSE06's own levels at 51 k-points. Near the edges the fit misses a point that is left out of it by about 2 meV, on average.", "The bands have a gap of 3.43 eV, against a gap of 2.89 eV in r²SCAN with spin–orbit coupling.", "Within 0.3 eV of their top, the valence bands have maxima at Γ (one valley), at Γ (one valley, 0.02 eV lower) and at Γ (one valley, 0.10 eV lower).", "The highest power factor is sought among the dopings of 10¹⁷ to 10²¹ per cm³ that give the coefficient the carriers' own sign, and leave the Fermi level within 0.5 eV of the gap. At 600 and 900 K it is still rising at one of those limits."], "on_the_method": {"known_error": "In our only tests with gaps over 1 eV in r²SCAN, on three oxides and TiCoSb, whose gaps reach 2.2 eV, it fell short of all 14 measured coefficients, typically by a third."}}, "run_times": {"this_property": ["r²SCAN+SOC single point with band energies, 3 runs (8 atoms, 75 k-points): from 11 s (bands at 27 k-points) to 30 s (bands at 80 k-points) on 16 vCPUs, summing to 58 s.", "r²SCAN+SOC single point with band energies (8 atoms, 75 k-points, bands at 6 k-points): 36 s on 4 vCPUs (AMD EPYC 7R13).", "Gaussian-process model of a hybrid's correction to the bands, 3 runs: 1 to 2 s each on 4 vCPUs (Intel Xeon), summing to 5 s.", "HSE06+SOC single point with band energies, 2 runs (8 atoms, 3×3×3 k-mesh, light settings): 2.1 min (bands at 20 k-points) and 2.2 min (bands at 25 k-points) on 16 vCPUs (AMD EPYC).", "BoltzTraP2, band interpolation and Boltzmann transport (8 atoms, 16 bands, 137 irreducible k-points): 6 s on 4 vCPUs (Intel Xeon).", "BoltzTraP2, band interpolation and search for valleys (8 atoms, 16 bands, 137 irreducible k-points): 3 s on 4 vCPUs (Intel Xeon).", "Together these used 88 vCPU-minutes."]}}